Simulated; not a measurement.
{"formula": "Bi12TiO20", "space_group": "I23", "property": "vacancy", "of": {"defect": "Bi vacancy", "charge": 0}, "method": {"name": "r²SCAN supercell, relaxed in a fixed cell", "program": "dft", "known_error": "In 25 pure metals the vacancy's energy was 0.3 eV from the measured one on average and up to 1.1 eV off, and five vacancies other than O's in compounds with a gap were 0.2 to 1.1 eV too low; no alloy or metallic compound was checked, and of magnetic compounds only two oxides, whose O vacancies were 0.3 and 0.9 eV too high."}, "notes": ["It is in a supercell of 66 atoms that repeats every 10.2 Å.", "In the compound the chemical potential of Bi is at most its element's, and wherever it is lower, the vacancy costs less by as much.", "Only the neutral defect was calculated, though in a crystal with a gap a charged one may cost less.", "The values leave out spin–orbit coupling.", "The remaining notes are on the crystal's structure and ground state.", "With spin–orbit coupling a gap in r²SCAN is usually too narrow, so it needn't be nearer the real one than the gap without."], "caution": "The crystal's structure or ground state is in some doubt; see the notes after the results.", "values": {"formation_energy_with_its_atom_put_in_its_element_eV": 5.41, "the_same_with_no_atom_moved_eV": 8.35, "element_as": "rhombohedral Bi (space group R-3m)", "change_of_net_moment_muB": 1.0}, "structure": {"cell": {"a": 10.216}, "sites": [["Bi", "24f", 0.0159, 0.1769, 0.3189], ["Ti", "2a", 0, 0, 0], ["O", "8c", 0.1932, 0.1932, 0.1932], ["O", "8c", 0.3967, 0.3967, 0.3967], ["O", "24f", 0.0125, 0.3667, 0.7479]], "relaxed_in": "r²SCAN", "starting_structure": "a calculated one from the Materials Project"}, "ground_state": {"method": "r²SCAN", "program": "dft", "energy_above_hull_meV_per_atom": 0, "magnetic_order": "none"}, "notes_on_the_results": {"notes": ["Relaxing moves the nearest atoms: 3 O by between 0.97 Å inwards and 0.38 Å outwards. That counts only the distance from the site, and the whole move is up to 1.67 Å. The distances that shorten by 0.4 Å or more, to under 3.6 Å, are 1 Bi–O from 2.63 to 2.15 Å, 1 O–O from 2.81 to 1.33 Å, 1 Bi–O from 3.13 to 2.56 Å, 1 Bi–O from 4.99 to 3.51 Å, 1 Bi–O from 4.76 to 3.55 Å and 1 O–O from 4.87 to 3.27 Å.", "The crystal's gap in r²SCAN is 2.86 eV, and the vacancy leaves 1.0 electrons in it, about 0.6 eV above the valence band, and 1.0 empty states in it, about 2.0 eV above the valence band. Further filled levels lie up to about 0.2 eV above the valence band.", "A learned potential (PET-OMat) gave DFT its first guess. It also pushed the atoms around this vacancy to look for other minima, and the lowest that it reached in that way led DFT to a higher form. Four further starting structures for DFT had a new bond between two of the vacancy's anions. One of those gave the lowest form. Also relaxed: the same site from its first guess, 0.11 eV higher (its largest move is O's 1.98 Å and its shortest new contact is Bi–O at 2.06 Å); the same site from a pushed guess, 0.41 eV higher (its largest move is O's 1.59 Å and its shortest new contact is Bi–O at 2.03 Å); the same site from a starting structure with bonded anions, 0.63 eV higher (its largest move is O's 1.62 Å and its shortest new contact is O–O at 1.30 Å); the same site from the undistorted crystal, 1.16 eV higher; the same site from a starting structure with bonded anions, 1.28 eV higher.", "The remaining notes are on the crystal's structure and ground state.", "The ground state's band edges weren't searched for again with spin–orbit coupling, so its gap with that may be too wide.", "Without spin–orbit coupling, a wide gap in r²SCAN of an oxide of Bi is typically within about 10% of the measured edge of absorption."]}, "run_times": {"this_property": ["The learned potential PET-OMat, relaxations of a supercell with a vacancy (65 atoms, 1 defect position): 98 s on 16 vCPUs (AMD EPYC).", "r²SCAN relaxation in a fixed cell, 15 runs (2×2×2 k-mesh): from 43 s (66 atoms, 6 steps) to 3.8 min (65 atoms, spin-polarised, 13 steps) on 16 vCPUs (AMD EPYC), summing to 29 min.", "r²SCAN single point, 18 runs (65 atoms, spin-polarised): from 38 s (2×2×2 k-mesh) to 2.5 min (3×3×3 k-mesh) on 16 vCPUs, summing to 19 min.", "r²SCAN single point, 2 runs (33 atoms): 16 s (16 k-points) and 26 s (54 k-points) on 4 vCPUs (AMD EPYC).", "Together these used 13 vCPU-hours.", "Its runs, timed or not, include those on the perfect crystal, but not any shared ones behind its element's energy."]}}